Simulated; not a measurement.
{"formula": "Ni9CuAl2", "space_group": "P4/mmm", "property": "magnetocrystalline anisotropy and orbital moments", "method": {"name": "r²SCAN with spin–orbit coupling, in the projected form, by second variation, summed by tetrahedra, without the spins' canting", "program": "dft", "known_error": "On 20 ferromagnetic metals in our tests, given their measured structures and orders, it had the measured easy direction for 16 and the anisotropy constant within a factor of two for 10, but another order can reverse its sign. r²SCAN has no unique form for spins that can tilt. On 60 random magnets with small cells, in the DFT code but with smearing, older PAW data and coarser k-meshes, the spin–orbit part in its multicollinear form, which we trust less, differed from the projected form's by a median of 21%, and had the other sign for 6."}, "notes": ["The anisotropy is for 0 K, and includes the dipolar energy. We haven't tested the orbital moments against measurements.", "An element's sites are numbered as they come in the structure.", "The remaining notes are on the crystal's structure and ground state.", "r²SCAN can give a metal moments that are too large, or that the real one lacks, and can choose the wrong order."], "structure": {"cell": {"a": 3.518, "c": 10.555}, "sites": [["Ni", "1a", 0, 0, 0], ["Ni", "2e", 0, 0.5, 0.5], ["Ni", "2g", 0, 0, 0.3328], ["Ni", "4i", 0, 0.5, 0.165], ["Cu", "1c", 0.5, 0.5, 0], ["Al", "2h", 0.5, 0.5, 0.3318]], "relaxed_in": "r²SCAN", "starting_structure": "a calculated one from the Alexandria database"}, "values": {"anisotropy_constant_MJ_per_m3": -0.16, "anisotropy_energy_meV_per_magnetic_atom": -0.015, "easy_plane_at_right_angles_to": "c", "direction_is_clear_of_the_k_point_error": true, "field_that_turns_it_out_of_the_plane_T": 1.2, "spin_magnetisation_T": 0.35, "orbital_moments_μB": {"spins along c": {"Ni1": 0.044, "Ni2": 0.022, "Ni3": 0.021, "Ni4": 0.033, "Cu": 0.009}, "spins along a": {"Ni1": 0.037, "Ni2": 0.021, "Ni3": 0.024, "Ni4": 0.036, "Cu": 0.005}}}, "ground_state": {"method": "r²SCAN", "program": "dft", "energy_above_hull_meV_per_atom": 26, "magnetic_order": "ferromagnetic"}, "notes_on_the_results": {"notes": ["Spin–orbit coupling is added to the collinear state by second variation. In r²SCAN the spin moments within atomic spheres are Ni1 0.60, Ni2 0.38, Ni3 0.43, Ni4 0.53, Cu 0.07, Al −0.03 μB.", "The spins lie in the plane at right angles to c. Along c they cost 0.0145 meV per magnetic atom more, so K = −0.160 MJ/m³, to within about 0.061 from the k-points and how they are summed.", "In meV per magnetic atom, the energy along a less that along c is made of −0.0032 from spin–orbit coupling in second variation with smearing, −0.0111 from removing the smearing and −0.0002 from the dipolar fields between the atoms (without a sample's shape). Half the change in each element's spin–orbit energy is Ni −0.0093, Cu +0.0068, Al +0.0001. That splits what two elements cause together equally between them, and would add up to the first part if second order were exact. The shares leave out what removing the smearing adds, so they are at best a rough guide to which element causes the anisotropy.", "Orbital moments are means over a site's atoms, projected on orthogonalised (Löwdin) atomic orbitals, in second variation, and positive where parallel to the atom's spin.", "As a magnet it has no easy axis, and so no magnetic hardness.", "The dipolar part is summed over the spin density of the run without spin–orbit coupling. It leaves out each atom's field on itself, taking an atom to be all the points that lie nearest to it.", "In its projected form, r²SCAN sees the spin density only along the direction that is being tested, so a tilt of the spins away from that direction has no exchange field. Symmetry lets the spins cant when they lie along some of these directions. The projected form leaves out the energy of that canting, which can exceed the whole anisotropy, and reverse its sign.", "The finest k-mesh has 7,776 points. The directions' energies are summed on it by tetrahedra, which have no smearing but converge more slowly with the k-mesh. The density, the spin and orbital moments and the elements' shares have a Gaussian smearing of 0.1 eV. The PAW data and the cutoff, of 528 eV, are the defaults of the DFT code."]}, "run_times": {"this_property": ["r²SCAN single point (12 atoms, 288 k-points, spin-polarised): 26 s on 4 vCPUs (Intel Xeon).", "NumPy and SciPy, dipolar sum over the spin density: 5 s on 4 vCPUs (Intel Xeon).", "r²SCAN single point with force-theorem magnetic anisotropy, continued from the converged state, 2 runs (12 atoms, 288 k-points, spin-polarised): 4.0 min (2,304-point k-mesh for the non-self-consistent bands) and 8.9 min (7,776-point k-mesh for the non-self-consistent bands) on 4 vCPUs (Intel Xeon).", "Together these used 54 vCPU-minutes."]}}